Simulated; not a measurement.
{"formula": "Hf2NbC3", "space_group": "P-3m1", "property": "Raman spectrum", "method": {"name": "harmonic modes at Γ, from force constants by perturbation theory in r²SCAN", "program": "The DFT code, with our own scripts for the modes and their symmetries", "known_error": "In our tests on 8 metals, half of 23 measured Raman lines were met within 2.1%, but three were 13 to 15% off."}, "notes": ["Only a few kinds of bond are examined in naming a mode's motion, so it may also stretch others.", "The lines' areas aren't calculated.", "The k-points can move a metal's low modes far: in our tests a denser mesh raised one by half in one metal, and made a large imaginary one real in another.", "The values leave out spin–orbit coupling."], "caution": "Some of these results are doubtful; see the notes after them.", "structure": {"cell": {"a": 3.24, "c": 7.945}, "sites": [["Hf", "2d", "1/3", "2/3", 0.3312], ["Nb", "1a", 0, 0, 0], ["C", "1b", 0, 0, 0.5], ["C", "2d", "1/3", "2/3", 0.8394]], "relaxed_in": "r²SCAN", "starting_structure": "a calculated one from the Open Quantum Materials Database"}, "values": {"lines_allowed_by_symmetry": 4, "strongest_line_cm-1": null, "strongest_line_percent_of_area": null, "strongest_line_efficiency_1e-9_per_cm_per_sr": null, "total_efficiency_1e-9_per_cm_per_sr": null, "lines": [{"frequency_cm-1": 116, "symmetry": "Eg", "kinetic_energy_and_motion": "Hf 99%"}, {"frequency_cm-1": 205, "symmetry": "A1g", "kinetic_energy_and_motion": "Hf 100%"}, {"frequency_cm-1": 547, "symmetry": "Eg", "kinetic_energy_and_motion": "C 99%"}, {"frequency_cm-1": 650, "symmetry": "A1g", "kinetic_energy_and_motion": "C 100%; stretches Hf–C and Nb–C"}], "optical_modes_by_where_symmetry_allows_them": {"Raman": "2A1g + 2Eg", "infrared": "3A2u + 3Eu"}}, "ground_state": {"method": "r²SCAN", "program": "dft", "energy_above_hull_meV_per_atom": 0, "magnetic_order": "none"}, "notes_on_the_results": {"notes": ["In r²SCAN the crystal has no gap, so any laser would be in resonance.", "A separate calculation of its harmonic spectrum, by frozen waves, found no imaginary mode at its own wavevectors."]}, "run_times": {"this_property": ["r²SCAN DFPT Γ-point phonons with their ground state (6 atoms, 1,125 k-points): 3.5 min on 16 vCPUs (Intel Xeon)."]}}